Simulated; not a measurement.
{"formula": "Tl2Ge3Cl8", "space_group": "C2/m", "property": "orbital make-up of the electronic states", "method": {"name": "r²SCAN+rVV10, with Löwdin's projections of the states", "program": "our DFT code", "known_error": "In our tests on 61 crystals, our DFT code and VASP agreed within 0.05 eV on a centre and 1 point on a share nine times in ten, but another choice of orbitals often changes a share by 10 to 60% of itself, and typically moves a centre by 0.1 eV, or by 0.3 for an early metal's d and 0.7 for a metal's p."}, "notes": ["Our DFT code projects the states on free atoms' orbitals, made orthogonal by Löwdin's method, and our own script averages over energy, so counts and shares are approximate.", "A shell's centre is the mean energy of the middle 80% of its filled states, over all its element's atoms, and its marks are the means around their 10% and 90% points. Its count includes its share of the bonds, so a formally empty shell has one too.", "Energies are from the valence-band top, and states are counted down to −17 eV. A shell may have gaps between its marks, so its centre is a mean and needn't be a level. Weight in a distant band can pull a mark far out, and the centre too.", "The shares of the highest filled and the lowest empty state are means over any states that are degenerate with them. Those within 0.3 eV can differ, since a flatter band nearby can outweigh that state.", "The rest of the states lies in shells that aren't named, such as most elements' outer s, or in no orbital, as between the atoms.", "These states are calculated without spin–orbit coupling, which would split Tl 6p.", "The remaining notes are on the crystal's structure and ground state.", "Without spin–orbit coupling, the gap in r²SCAN+rVV10 of a halide of Tl or Pb is typically about 10% too narrow."], "structure": {"cell": {"a": 15.072, "b": 7.385, "c": 7.064, "beta": 108.13}, "sites": [["Tl", "4i", 0.2595, 0, 0.8103], ["Ge", "2a", 0, 0, 0], ["Ge", "4h", 0, 0.2501, 0.5], ["Cl", "4i", 0.1229, 0, 0.3646], ["Cl", "4i", 0.3982, 0, 0.5494], ["Cl", "8j", 0.0998, 0.2498, 0.8815]], "relaxed_in": "r²SCAN+rVV10", "starting_structure": "a calculated one from the Alexandria database"}, "values": {"filled_shells": {"Tl 6s": {"electrons_per_atom": 2.0, "centre_eV": -3.72, "lower_mark_eV": -5.2, "upper_mark_eV": -1.2}, "Tl 6p": {"electrons_per_atom": 0.7, "centre_eV": null, "lower_mark_eV": null, "upper_mark_eV": -1.6}, "Ge 4s": {"electrons_per_atom": 1.9, "centre_eV": -5.95, "lower_mark_eV": -9.5, "upper_mark_eV": -0.5}, "Ge 4p": {"electrons_per_atom": 1.5, "centre_eV": null, "lower_mark_eV": null, "upper_mark_eV": -2.6}, "Cl 3p": {"electrons_per_atom": 5.4, "centre_eV": -2.79, "lower_mark_eV": -5.0, "upper_mark_eV": -1.2}}, "shares_within_0.3_eV_of_the_valence_band_top_percent": {"Cl 3p": 65, "Ge 4s": 25, "Tl 6s": 7, "Tl 6p": 1, "the rest": 2}, "shares_within_0.3_eV_of_the_conduction_band_bottom_percent": {"Ge 4p": 56, "Tl 6p": 21, "Cl 3p": 11, "Ge 4s": 1, "the rest": 11}, "shares_of_the_highest_filled_state_percent": {"Cl 3p": 64, "Ge 4s": 22, "Tl 6s": 13, "the rest": 1}, "shares_of_the_lowest_empty_state_percent": {"Ge 4p": 54, "Tl 6p": 23, "Cl 3p": 11, "Ge 4s": 2, "the rest": 10}}, "ground_state": {"method": "r²SCAN+rVV10", "program": "our DFT code", "energy_above_hull_meV_per_atom": 90, "magnetic_order": "none"}, "notes_on_the_results": {"notes": ["Part of Tl 6p lies far down, among the s bands, which pull its lower mark down to −15.2 eV, and can pull its centre too, which comes out at −5.59 eV, so neither is given as a value.", "Part of Ge 4p lies far down, among the s bands, which pull its lower mark down to −15.2 eV, and can pull its centre too, which comes out at −5.25 eV, so neither is given as a value."]}, "run_times": {"this_property": ["Our DFT code, r²SCAN+rVV10 single point with density of states (13 atoms, 4×4×4 k-mesh, 9×9×9 k-mesh for the density of states): 43 s on 16 vCPUs (Intel Xeon)."]}}